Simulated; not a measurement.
{"formula": "Sr3Cu2Sc2O5Se2", "space_group": "I4/mmm", "property": "band gap", "method": {"name": "HSE06, without phonons or spin–orbit coupling, but for the values that name the coupling", "program": "dft", "known_error": "In our tests on 80 compounds of Cu or Ag, HSE06 missed the measured gap by 0.35 eV on average, and was usually too narrow."}, "notes": ["The remaining notes are on the crystal's structure and ground state.", "r²SCAN binds monovalent Cu in oxides too weakly against divalent Cu and the metal, by about 0.1 eV for each Cu atom in our test against measurement. So it makes Cu₂O unstable against CuO and Cu, though the real one is stable."], "structure": {"cell": {"a": 4.1, "c": 26.681}, "sites": [["Sr", "2a", 0, 0, 0], ["Sr", "4e", 0, 0, 0.1399], ["Cu", "4d", 0, 0.5, 0.25], ["Sc", "4e", 0, 0, 0.4261], ["O", "2b", 0, 0, 0.5], ["O", "8g", 0, 0.5, 0.0834], ["Se", "4e", 0, 0, 0.3045]], "relaxed_in": "r²SCAN", "starting_structure": "a calculated one from the Open Quantum Materials Database"}, "values": {"band_gap_eV": 2.75, "gap_type": "direct", "valence_top_at": "Γ", "conduction_bottom_at": "Γ", "least_direct_gap_eV": 2.75, "band_gap_with_spin_orbit_eV": 2.71}, "measured": ["Measured: band gap 2.9 eV."], "ground_state": {"method": "r²SCAN", "program": "dft", "energy_above_hull_meV_per_atom": 9, "band_gap_eV": 2.01, "magnetic_order": "none"}, "notes_on_the_results": {"notes": ["The gap with spin–orbit coupling is HSE06's, less the 0.04 eV that the coupling takes from the gap in r²SCAN on this structure."]}, "run_times": {"this_property": ["HSE06 single point with band energies (14 atoms, 49 k-points, bands at 1 k-point): 23 s on 16 vCPUs (AMD EPYC).", "r²SCAN+SOC single point with band energies (14 atoms, 49 k-points, with a search for the band edges over many further k-points): 20 s on 16 vCPUs (AMD EPYC).", "Together these used 11 vCPU-minutes.", "Of these, the runs added for a study of the band edges with spin–orbit coupling (methods run: r²SCAN+SOC) used 5.3 vCPU-minutes.", "A calculation may also rest on runs that weren't added for it."]}}